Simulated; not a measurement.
{"formula": "YOs2", "space_group": "P6_3/mmc", "property": "surface energy and work function", "of": {"face": "(1 0 -1 0)", "termination": "Y2Os, with 2 Os at 0.75 Å beneath it as cut"}, "method": {"name": "r²SCAN on a slab", "program": "dft", "known_error": "In our r²SCAN tests, work functions were 0.2 eV too low on average and up to 0.7 (37 faces of 16 crystals), and five elements' mean surface energies within 21% of measurement; compounds' are untested."}, "notes": ["The surface stress is rough: in our test on one face of a metal, it went from 0.8 to 1.9 N/m with the mesh and the thickness.", "The cut breaks 34.1 Y–Os (3.10 to 3.18 Å), 8.5 Os–Os (2.57 Å) and 8.5 Y–Y (3.26 Å) bonds per nm², for the two new faces together.", "The slab is bare and stoichiometric. A learned potential (PET-OMat) chose its cut and starting positions, from which r²SCAN relaxed it. A reconstruction may have been missed, and no other thickness was tried.", "The values leave out spin–orbit coupling."], "caution": "The crystal's structure or ground state is in some doubt; see the notes after the results.", "structure": {"cell": {"a": 5.27, "c": 8.915}, "sites": [["Y", "4f", "1/3", "2/3", 0.0657], ["Os", "2a", 0, 0, 0], ["Os", "6h", 0.8289, 0.6578, 0.25]], "relaxed_in": "r²SCAN", "starting_structure": "a calculated one from the Materials Project", "slab": {"atoms": 36, "thickness_A": 13.7, "surface_cell": {"a": 5.27, "b": 8.92, "gamma": 90.0}}}, "values": {"surface_energy_J_per_m2": 2.24, "work_function_eV": 3.12, "tensile_surface_stress_averaged_over_directions_N_per_m": 3.8, "outer_atoms_move_out_from_slab_middle_A": {"Y": 0.14, "Os": -0.13}}, "ground_state": {"method": "r²SCAN", "program": "dft", "energy_above_hull_meV_per_atom": 0, "magnetic_order": "none"}, "notes_on_the_results": {"notes": ["The remaining notes are on the crystal's structure and ground state.", "Learned potentials relaxed some other structures of this formula and put them higher, and DFT didn't calculate them, so one may still be lower."]}, "run_times": {"this_property": ["The learned potential PET-OMat, first guess at the structure, which DFT may not use (12 atoms): 13 s on 4 vCPUs (Intel Xeon).", "The learned potential PET-OMat, screening and relaxations of candidate slabs, 4 runs (at most 112 atoms): from 40 s (1 face) to 3.2 min (12 faces) on 16 vCPUs (AMD EPYC), summing to 6.4 min.", "r²SCAN relaxation in a fixed cell, 5 runs (cell with vacuum): from 43 s (24 atoms, 49 k-points, 6 steps) to 6.1 min (72 atoms, 16 k-points, 9 steps) on 16 vCPUs (Intel Xeon), summing to 15 min.", "r²SCAN single point, 10 runs: from 13 s (12 atoms, 968 k-points) to 5.4 min (72 atoms, 36 k-points, cell with vacuum) on 16 vCPUs (Intel Xeon), summing to 21 min.", "Together these used 11 vCPU-hours.", "These runs were for 5 cuts of its faces together."]}}